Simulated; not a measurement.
{"formula": "La4RuAg3", "space_group": "P4/mmm", "property": "orbital make-up of the electronic states", "method": {"name": "r²SCAN, with Löwdin's projections of the states", "program": "our DFT code", "known_error": "In our tests on 61 crystals, our DFT code and VASP agreed within 0.05 eV on a centre and 1 point on a share nine times in ten, but another choice of orbitals often changes a share by 10 to 60% of itself, and typically moves a centre by 0.1 eV, or by 0.3 for an early metal's d and 0.7 for a metal's p."}, "notes": ["Our DFT code projects the states on free atoms' orbitals, made orthogonal by Löwdin's method, and our own script averages over energy, so counts and shares are approximate.", "A shell's centre is the mean energy of the middle 80% of its filled states, over all its element's atoms, and its marks are the means around their 10% and 90% points. Its count includes its share of the bonds, so a formally empty shell has one too.", "Energies are from the Fermi level, and states are counted down to −12 eV, or −17 for La 5d. A shell may have gaps between its marks, so its centre is a mean and needn't be a level. Weight in a distant band can pull a mark far out, and the centre too.", "Densities of states are of both spins, and are converged to about 5%, except beside narrow peaks and in dips. Those at the Fermi level are averaged over about 0.1 eV, so beside a steep edge they take in its tail.", "The rest of the states lies in shells that aren't named, such as most elements' outer s, or in no orbital, as between the atoms. Most metals' empty p shells aren't projected on, so their neighbours' counts and shares take in part of that weight.", "The d shell of La is wide enough to take in part of the neighbours' states, so its weight in the filled states and at the Fermi level can be too high.", "The f shell of La is empty in the free atom, so its count is mixed in from other states, and its weight in the filled states and at the Fermi level depends much on the projection."], "caution": "The crystal's structure or ground state is in some doubt; see the notes after the results.", "values": {"filled_shells": {"La 5d": {"electrons_per_atom": 2.3, "centre_eV": -1.82, "lower_mark_eV": -4.5, "upper_mark_eV": -0.2}, "La 4f": {"electrons_per_atom": 0.2, "centre_eV": -1.49, "lower_mark_eV": -4.5, "upper_mark_eV": -0.2}, "Ru 4d": {"electrons_per_atom": 7.4, "centre_eV": -1.72, "lower_mark_eV": -2.7, "upper_mark_eV": -0.9}, "Ag 4d": {"electrons_per_atom": 9.7, "centre_eV": -5.09, "lower_mark_eV": -5.4, "upper_mark_eV": -4.8}}, "states_at_the_fermi_level_per_eV_per_atom": 0.84, "mean_states_per_eV_per_atom_in_ranges_from_the_fermi_level": {"−1.5 to 0 eV": 0.66, "−0.3 to 0 eV": 0.83, "0 to 0.3 eV": 0.85, "0 to 1.5 eV": 1.14}, "shares_at_the_fermi_level_percent": {"La 5d": 63, "Ru 4d": 8, "La 4f": 6, "Ag 4d": 3, "the rest": 19}, "states_at_the_fermi_level_per_eV_per_atom_of_its_element": {"La 5d": 1.07, "La 4f": 0.11, "Ru 4d": 0.53, "Ag 4d": 0.078}}, "structure": {"cell": {"a": 3.653, "c": 15.759}, "sites": [["La", "2g", 0, 0, 0.1077], ["La", "2g", 0, 0, 0.3703], ["Ru", "1c", 0.5, 0.5, 0], ["Ag", "1d", 0.5, 0.5, 0.5], ["Ag", "2h", 0.5, 0.5, 0.2437]], "relaxed_in": "r²SCAN", "starting_structure": "a calculated one from the Alexandria database"}, "ground_state": {"method": "r²SCAN", "program": "our DFT code", "energy_above_hull_meV_per_atom": 68, "magnetic_order": "antiferromagnetic", "kind_of_order_is_decided_in_this_method": false}, "notes_on_the_results": {"notes": ["Within 1.5 eV of the Fermi level the density of states, per eV and atom and averaged over about 0.1 eV, is highest (1.89) at the upper end of that range. Within 1.5 eV of the Fermi level it is lowest (0.41) at −0.90 eV.", "The remaining notes are on the crystal's structure and ground state.", "The magnetic order is undecided, since the lowest states are too close to rank with confidence. DFT often gives a metal weak moments that the real one lacks, so this one's may not be real.", "The ground state leaves out spin–orbit coupling, which is strong on Ru, and can change or remove the moments, and with them the order and any gap."]}, "run_times": {"this_property": ["Our DFT code, r²SCAN single point with density of states, 2 runs (16 atoms, 972-point k-mesh for the density of states, spin-polarised): 1.8 min (300 k-points) and 3.1 min (675 k-points) on 16 vCPUs (AMD EPYC)."]}}